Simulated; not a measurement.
{"formula": "C9H6O2", "space_group": "P-1", "property": "refractive index and optical absorption", "method": {"name": "r²SCAN+rVV10 by independent particles, moved to HSE06's gap, without excitons, local fields, phonons or spin–orbit coupling", "program": "dft", "known_error": "In our tests on three crystals of molecules or rare-gas atoms the refractive index was 6 to 9% too high, partly because their relaxed cells are denser than the measured ones."}, "notes": ["Local fields, which are strong in a molecule or a molecular ion, would lower the index most along its bonds, and can halve the birefringence, though they hardly changed a carbonate's.", "The onsets rest on HSE06's gap, which is too narrow in such crystals, and leave out excitons, which lower a real edge and so take back much of that error, or reverse it. In our two tests, that gap lay 0.3 and 0.4 eV above the measured edge of absorption.", "Coordinates of k are in the reciprocal axes of the conventional cell.", "The remaining notes are on the crystal's structure and ground state.", "In a crystal of molecules, the gap in r²SCAN+rVV10 was typically 35 to 45% narrower than by G₀W₀ in our tests."], "structure": {"cell": {"a": 3.694, "b": 8.058, "c": 11.713, "alpha": 102.3, "beta": 95.64, "gamma": 100.88}, "sites": [["C", "2i", 0.1245, 0.5078, 0.281], ["C", "2i", 0.1422, 0.4534, 0.1615], ["C", "2i", 0.1918, 0.4027, 0.3567], ["C", "2i", 0.2304, 0.2924, 0.1162], ["C", "2i", 0.2634, 0.2393, 0.9948], ["C", "2i", 0.299, 0.1958, 0.8921], ["C", "2i", 0.2765, 0.2414, 0.3124], ["C", "2i", 0.2961, 0.1863, 0.1925], ["C", "2i", 0.3589, 0.1302, 0.392], ["H", "2i", 0.0571, 0.6326, 0.315], ["H", "2i", 0.0902, 0.5361, 0.1027], ["H", "2i", 0.1846, 0.4448, 0.4503], ["H", "2i", 0.3366, 0.1538, 0.8021], ["H", "2i", 0.3648, 0.0623, 0.1583], ["H", "2i", 0.3987, 0.1116, 0.5531], ["O", "2i", 0.3128, 0.188, 0.5023], ["O", "2i", 0.4672, 0.9941, 0.3581]], "relaxed_in": "r²SCAN+rVV10", "starting_structure": "a measured one from the Crystallography Open Database"}, "values": {"refractive_index_at_long_wavelengths": 1.85, "electronic_permittivity": 3.42, "refractive_index_at_589_nm": 1.92, "refractive_index_at_589_nm_by_polarisation": {"at 30° from a": 1.51, "at 16° from b": 1.97, "at 14° from c": 2.22}, "birefringence_at_long_wavelengths": 0.612, "birefringence_at_589_nm": 0.704, "abbe_number": 15, "onset_of_direct_absorption_at_1_per_μm_eV": 3.64, "onset_above_band_gap_eV": 0.06, "onset_of_direct_absorption_at_10_per_μm_eV": 3.81, "direct_absorption_at_589_nm_per_μm": 0, "efficiency_of_an_ideal_solar_cell_0.5_μm_thick_by_direct_absorption_percent": 0.7}, "ground_state": {"method": "r²SCAN+rVV10", "program": "dft", "energy_above_hull_meV_per_atom": 296, "magnetic_order": "none"}, "notes_on_the_results": {"notes": ["Every transition is moved up by 0.73 eV, which makes the least direct gap 3.64 eV, as in HSE06. The band gap in HSE06 is 3.58 eV, and without phonons nothing is absorbed between the two.", "The transition across r²SCAN+rVV10's least direct gap, at a point near k = (0.01, −0.15, 0.14), is weak: its Kane energy 2|p|²/m is 0.03 eV, as a mean over polarisations. The first transition at that point whose mean Kane energy is 1 eV or more lies 0.20 eV higher.", "Some polarisation reaches 1 per μm at 3.64 eV, and at 3.87 eV all of them do, a spread of 0.23 eV. The first polarisation lies at 49° from b and the last at 39° from a, 86° apart.", "Up to 11 eV, the mean ε₂, smoothed by 0.1 eV, has 5 peaks, of which the lowest in energy and the most prominent are 1.5 at 4.0 eV, 9.5 at 5.0 eV, 2.3 at 6.7 eV and 2.5 at 8.0 eV.", "The remaining notes are on the crystal's structure and ground state.", "Its volume ends 9% smaller than in the measured structure from which it began. The calculation leaves out thermal and zero-point expansion."]}, "run_times": {"this_property": ["HSE06 single point with band energies (34 atoms, 32 k-points, bands at 6 k-points): 22 s on 16 vCPUs (AMD EPYC).", "r²SCAN+rVV10 single point with independent-particle optics (34 atoms, 56 k-points, 28-point k-mesh for the optics, 136 bands, k·p interpolation between the k-points): 26 s on 16 vCPUs (AMD EPYC).", "r²SCAN+rVV10 single point with independent-particle optics (34 atoms, 56 k-points, 1 k-point for the optics, 48 empty bands): 17 s on 16 vCPUs (AMD EPYC).", "Together these used 17 vCPU-minutes."]}}